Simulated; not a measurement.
{"formula": "Ba2CuTeO6", "space_group": "I4/mmm", "property": "electronic permittivity and Born charges", "method": {"name": "HSE06 perturbation theory, with the ions held, on the structure from r²SCAN, in its magnetic order and averaged over that order's domains", "program": "dft", "known_error": "In our tests of HSE06 on 15 magnetic insulators, beside four in which it gave no value or didn't finish, the electronic permittivity was typically 6% from the measured one, and no crystal's mean error was much over 10%, except in two compounds of Eu, whose values were 20 and 51% too high."}, "notes": ["The indices and the reflectance, at normal incidence, hold well below the gap and above the vibrations, and the polarisability is by Clausius and Mossotti's relation. A single permittivity is a mean over directions, and the single index and the reflectance follow from the mean electronic permittivity. The principal indices are listed lowest first, and the birefringence is their spread.", "Tensors have x along a and y in the plane of a and b, and a Born tensor is that of the atom at its site's listed position, with a row for each direction of the field. An element's sites are numbered in the structure's order.", "The structure's stability wasn't tested in HSE06.", "The values leave out spin–orbit coupling.", "The remaining notes are on the crystal's structure and ground state.", "A real form can lie above another if it is made at high pressure or temperature. DFT can also misrank two forms, as r²SCAN puts rutile above anatase, and hcp Co above bcc.", "r²SCAN can choose the wrong magnetic order, or give one to a crystal that really has none."], "caution": "Some of these results are doubtful; see the notes after them.", "values": {"electronic_permittivity": 4.2, "refractive_index": 2.05, "principal_refractive_indices": [1.98, 2.084, 2.084], "birefringence": 0.104, "reflectance_below_the_gap": 0.119, "electronic_polarisability_Å3_per_formula_unit": 16.8, "electronic_permittivity_tensor": [[4.34, 0, 0], [0, 4.34, 0], [0, 0, 3.92]], "born_charges_e": [{"site": "Ba", "mean": 2.78, "tensor": [[2.74, 0, 0], [0, 2.74, 0], [0, 0, 2.86]]}, {"site": "Cu", "mean": 2.58, "tensor": [[2.95, 0, 0], [0, 2.95, 0], [0, 0, 1.83]]}, {"site": "Te", "mean": 5.32, "tensor": [[5.8, 0, 0], [0, 5.8, 0], [0, 0, 4.35]]}, {"site": "O1", "mean": -2.15, "tensor": [[-2.01, 0, 0], [0, -2.01, 0], [0, 0, -2.44]]}, {"site": "O2", "mean": -2.29, "tensor": [[-2.55, -0.88, 0], [-0.88, -2.55, 0], [0, 0, -1.76]]}]}, "structure": {"cell": {"a": 5.588, "c": 8.729}, "sites": [["Ba", "4d", 0, 0.5, 0.25], ["Cu", "2a", 0, 0, 0], ["Te", "2b", 0, 0, 0.5], ["O", "4e", 0, 0, 0.2813], ["O", "8h", 0.2524, 0.2524, 0]], "relaxed_in": "r²SCAN", "starting_structure": "a measured one from the Crystallography Open Database"}, "ground_state": {"method": "r²SCAN", "program": "dft", "energy_above_hull_meV_per_atom": 7, "magnetic_order": "antiferromagnetic"}, "notes_on_the_results": {"notes": ["Where the gap without exact exchange is narrow or closed, as it is here, HSE06's electronic permittivity can be far off.", "The remaining notes are on the crystal's structure and ground state.", "The crystal's relaxation began in space group I4/m with 10 atoms in the primitive cell, and ended within 0.03 Å of the higher symmetry of space group I4/mmm.", "The crystal lies 7 meV per atom above another structure of this formula, one from the Materials Project in space group P-1.", "Without a U, the gap in r²SCAN of a compound with moments on an open d shell can be several times too narrow."]}, "run_times": {"this_property": ["HSE06 single point (20 atoms, 32 k-points, spin-polarised): 33 s on 16 vCPUs (AMD EPYC).", "HSE06 DFPT permittivity and Born charges with their ground state (20 atoms, 32 k-points, spin-polarised): 20 min on 32 vCPUs (AMD EPYC).", "Together these used 11 vCPU-hours."]}}